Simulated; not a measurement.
{"formula": "PbZrO3", "space_group": "Pba2", "property": "Raman spectrum", "method": {"name": "harmonic modes at Γ, from force constants, Born charges and Raman tensors by perturbation theory in r²SCAN, with Placzek's formula for a powder's areas at 532 nm and 300 K, off resonance", "program": "The DFT code, with our own scripts for the modes, their symmetries and their areas", "known_error": "In our tests on 40 insulators, half of 110 measured Raman lines were met within 1.4%, and nine in ten within 7%; the line of largest area was the one that is measured strongest in 8 of 10 crystals (whose spectra we took from memory), and no efficiency was set against a measured one."}, "notes": ["Strongest means of largest area. Widths aren't calculated, and a narrow line may stand taller.", "Only a few kinds of bond are examined in naming a mode's motion, so it may also stretch others.", "The vibrations are calculated without spin–orbit coupling, which can shift them with such heavy atoms.", "Stability away from Γ wasn't calculated.", "The remaining notes are on the crystal's structure and ground state.", "The gap in r²SCAN is typically 20 to 30% too narrow, by our tests.", "With spin–orbit coupling a gap in r²SCAN is usually too narrow, so it needn't be nearer the real one than the gap without."], "caution": "Some of these results are doubtful; see the notes after them.", "values": {"lines_allowed_by_symmetry": 57, "strongest_line_cm-1": 182, "strongest_line_percent_of_area": 16, "strongest_line_efficiency_1e-9_per_cm_per_sr": 220, "total_efficiency_1e-9_per_cm_per_sr": 1400, "lines": [{"frequency_cm-1": 11, "symmetry": "B2", "area_percent_of_strongest": null, "kinetic_energy_and_motion": "Pb 59%, O 33%"}, {"frequency_cm-1": 26, "symmetry": "A1", "area_percent_of_strongest": null, "kinetic_energy_and_motion": "Pb 89%"}, {"frequency_cm-1": 27, "symmetry": "B1", "area_percent_of_strongest": null, "kinetic_energy_and_motion": "O 50%, Pb 48%"}, {"frequency_cm-1": 46, "symmetry": "A2", "area_percent_of_strongest": null, "kinetic_energy_and_motion": "Pb 97%"}, {"frequency_cm-1": 51, "symmetry": "B2", "area_percent_of_strongest": 7, "kinetic_energy_and_motion": "Pb 92%"}, {"frequency_cm-1": 54, "symmetry": "B1", "area_percent_of_strongest": 13, "kinetic_energy_and_motion": "Pb 60%, O 30%"}, {"frequency_cm-1": 57, "symmetry": "B1", "area_percent_of_strongest": 13, "kinetic_energy_and_motion": "Pb 79%, O 17%"}, {"frequency_cm-1": 59, "symmetry": "A1", "area_percent_of_strongest": 60, "kinetic_energy_and_motion": "Pb 89%"}, {"frequency_cm-1": 78, "symmetry": "A2", "area_percent_of_strongest": 1, "kinetic_energy_and_motion": "Pb 90%"}, {"frequency_cm-1": 81, "symmetry": "A2", "area_percent_of_strongest": 6, "kinetic_energy_and_motion": "Pb 96%"}, {"frequency_cm-1": 87, "symmetry": "B2", "area_percent_of_strongest": 28, "kinetic_energy_and_motion": "Pb 58%, Zr 25%, O 17%"}, {"frequency_cm-1": 96, "symmetry": "A1", "area_percent_of_strongest": 56, "kinetic_energy_and_motion": "O 42%, Pb 35%, Zr 22%"}, {"frequency_cm-1": 104, "symmetry": "B1", "area_percent_of_strongest": 10, "kinetic_energy_and_motion": "Zr 49%, O 32%, Pb 20%"}, {"frequency_cm-1": 122, "symmetry": "B2", "area_percent_of_strongest": 2, "kinetic_energy_and_motion": "O 71%, Pb 16%"}, {"frequency_cm-1": 123, "symmetry": "A2", "area_percent_of_strongest": 2, "kinetic_energy_and_motion": "Zr 71%, O 27%"}, {"frequency_cm-1": 144, "symmetry": "B2", "area_percent_of_strongest": "<1", "kinetic_energy_and_motion": "Zr 94%"}, {"frequency_cm-1": 154, "symmetry": "B1", "area_percent_of_strongest": 2, "kinetic_energy_and_motion": "Zr 53%, O 30%, Pb 17%"}, {"frequency_cm-1": 171, "symmetry": "B1", "area_percent_of_strongest": 5, "kinetic_energy_and_motion": "Zr 64%, O 27%"}, {"frequency_cm-1": 182, "symmetry": "A2", "area_percent_of_strongest": 1, "kinetic_energy_and_motion": "O 55%, Zr 41%"}, {"frequency_cm-1": 182, "symmetry": "A1", "area_percent_of_strongest": 100, "kinetic_energy_and_motion": "O 47%, Zr 39%"}, {"frequency_cm-1": 185, "symmetry": "A1", "area_percent_of_strongest": 16, "kinetic_energy_and_motion": "O 69%, Zr 30%"}, {"frequency_cm-1": 194, "symmetry": "B2", "area_percent_of_strongest": 16, "kinetic_energy_and_motion": "O 57%, Zr 36%"}, {"frequency_cm-1": 206, "symmetry": "A2", "area_percent_of_strongest": 6, "kinetic_energy_and_motion": "O 72%, Zr 26%"}, {"frequency_cm-1": 208, "symmetry": "B2", "area_percent_of_strongest": 2, "kinetic_energy_and_motion": "O 96%"}, {"frequency_cm-1": 208, "symmetry": "B1", "area_percent_of_strongest": 6, "kinetic_energy_and_motion": "O 68%, Zr 29%"}, {"frequency_cm-1": 211, "symmetry": "A1", "area_percent_of_strongest": 15, "kinetic_energy_and_motion": "O 97%"}, {"frequency_cm-1": 222, "symmetry": "B2", "area_percent_of_strongest": 15, "kinetic_energy_and_motion": "Zr 59%, O 35%"}, {"frequency_cm-1": 232, "symmetry": "A2", "area_percent_of_strongest": 1, "kinetic_energy_and_motion": "O 74%, Zr 25%"}, {"frequency_cm-1": 237, "symmetry": "A1", "area_percent_of_strongest": 43, "kinetic_energy_and_motion": "O 67%, Zr 30%"}, {"frequency_cm-1": 249, "symmetry": "A1", "area_percent_of_strongest": 18, "kinetic_energy_and_motion": "O 71%, Zr 28%"}, {"frequency_cm-1": 250, "symmetry": "A2", "area_percent_of_strongest": 2, "kinetic_energy_and_motion": "O 56%, Zr 40%"}, {"frequency_cm-1": 251, "symmetry": "B1", "area_percent_of_strongest": 17, "kinetic_energy_and_motion": "O 71%, Zr 26%"}, {"frequency_cm-1": 269, "symmetry": "A2", "area_percent_of_strongest": 2, "kinetic_energy_and_motion": "O 94%"}, {"frequency_cm-1": 274, "symmetry": "B1", "area_percent_of_strongest": 12, "kinetic_energy_and_motion": "O 94%"}, {"frequency_cm-1": 291, "symmetry": "A1", "area_percent_of_strongest": 22, "kinetic_energy_and_motion": "O 67%, Zr 31%"}, {"frequency_cm-1": 292, "symmetry": "B2", "area_percent_of_strongest": 8, "kinetic_energy_and_motion": "O 93%"}, {"frequency_cm-1": 298, "symmetry": "A1", "area_percent_of_strongest": 13, "kinetic_energy_and_motion": "O 58%, Zr 41%"}, {"frequency_cm-1": 300, "symmetry": "B1", "area_percent_of_strongest": 8, "kinetic_energy_and_motion": "O 92%"}, {"frequency_cm-1": 308, "symmetry": "A2", "area_percent_of_strongest": 5, "kinetic_energy_and_motion": "O 82%, Zr 18%"}, {"frequency_cm-1": 314, "symmetry": "B2", "area_percent_of_strongest": 4, "kinetic_energy_and_motion": "O 89%"}, {"frequency_cm-1": 334, "symmetry": "A1", "area_percent_of_strongest": 12, "kinetic_energy_and_motion": "O 65%, Zr 30%"}, {"frequency_cm-1": 336, "symmetry": "A2", "area_percent_of_strongest": "<1", "kinetic_energy_and_motion": "O 54%, Zr 44%"}, {"frequency_cm-1": 374, "symmetry": "B1", "area_percent_of_strongest": 2, "kinetic_energy_and_motion": "O 90%"}, {"frequency_cm-1": 415, "symmetry": "B2", "area_percent_of_strongest": 1, "kinetic_energy_and_motion": "O 99%"}, {"frequency_cm-1": 425, "symmetry": "A2", "area_percent_of_strongest": "<1", "kinetic_energy_and_motion": "O 90%"}, {"frequency_cm-1": 484, "symmetry": "B2", "area_percent_of_strongest": 12, "kinetic_energy_and_motion": "O 97%; stretches Zr–O"}, {"frequency_cm-1": 493, "symmetry": "B2", "area_percent_of_strongest": 3, "kinetic_energy_and_motion": "O 96%; stretches Zr–O"}, {"frequency_cm-1": 493, "symmetry": "B1", "area_percent_of_strongest": 4, "kinetic_energy_and_motion": "O 96%; stretches Zr–O"}, {"frequency_cm-1": 509, "symmetry": "A1", "area_percent_of_strongest": 7, "kinetic_energy_and_motion": "O 96%; stretches Zr–O"}, {"frequency_cm-1": 510, "symmetry": "A2", "area_percent_of_strongest": 1, "kinetic_energy_and_motion": "O 96%; stretches Zr–O"}, {"frequency_cm-1": 540, "symmetry": "B1", "area_percent_of_strongest": 15, "kinetic_energy_and_motion": "O 98%; stretches Zr–O"}, {"frequency_cm-1": 547, "symmetry": "A1", "area_percent_of_strongest": 14, "kinetic_energy_and_motion": "O 97%; stretches Zr–O"}, {"frequency_cm-1": 549, "symmetry": "B1", "area_percent_of_strongest": 12, "kinetic_energy_and_motion": "O 96%; stretches Zr–O"}, {"frequency_cm-1": 560, "symmetry": "B2", "area_percent_of_strongest": 5, "kinetic_energy_and_motion": "O 97%; stretches Zr–O"}, {"frequency_cm-1": 692, "symmetry": "A2", "area_percent_of_strongest": 1, "kinetic_energy_and_motion": "O 94%; stretches Zr–O"}, {"frequency_cm-1": 760, "symmetry": "B1", "area_percent_of_strongest": "<1", "kinetic_energy_and_motion": "O 94%; stretches Zr–O"}, {"frequency_cm-1": 769, "symmetry": "B2", "area_percent_of_strongest": "<1", "kinetic_energy_and_motion": "O 99%; stretches Zr–O"}], "optical_modes_by_where_symmetry_allows_them": {"Raman": "14A2", "Raman and infrared": "13A1 + 15B1 + 15B2"}, "mean_electronic_permittivity": 5.45}, "measured": ["Measured on PbZrO3 (Pbam): electronic permittivity 4.8."], "structure": {"cell": {"a": 5.948, "b": 11.8, "c": 4.185}, "sites": [["Pb", "4c", 0.1912, 0.1344, 0], ["Zr", "4c", 0.2386, 0.3781, 0.4515], ["O", "2a", 0, 0, 0.3893], ["O", "2b", 0, 0.5, 0.4171], ["O", "4c", 0.0307, 0.2394, 0.4129], ["O", "4c", 0.2162, 0.8655, 0.9325]], "relaxed_in": "r²SCAN", "starting_structure": "a calculated one from the Materials Project"}, "ground_state": {"method": "r²SCAN", "program": "dft", "energy_above_hull_meV_per_atom": 37, "magnetic_order": "none"}, "notes_on_the_results": {"notes": ["Its lines under 50 cm⁻¹ aren't counted among the strongest, in the shares or in the efficiencies. They lie close to the laser's own line, and their areas go nearly as the inverse square of an unsure frequency. As calculated, and in percent of the strongest line above 50 cm⁻¹, those areas are 209 at 11, 43 at 26, 38 at 27 and 11 at 46 cm⁻¹.", "In the vibration at 182 cm⁻¹, with the largest move of an atom taken as 0.1 Å, the first-order changes of length include −0.02 to +0.03 Å for Zr–O (2.03 to 2.23 Å long, and changing most at 2.13) and −0.01 to +0.05 Å for Pb–O (2.33 to 2.80 Å long, and changing most at 2.33).", "For the three strongest lines above 50 cm⁻¹, the sites with at least 15% of the kinetic energy are: O3 (39%) and Zr (39%) in the A1 line at 182 cm⁻¹; Pb (89%) in the A1 line at 59 cm⁻¹; Pb (35%), O3 (26%) and Zr (22%) in the A1 line at 96 cm⁻¹. An element's sites are numbered in the structure's order.", "The lowest frequency is too near zero to tell whether the crystal would distort, since for such a vibration a real one under 20 cm⁻¹ can't be told from an imaginary one.", "The polar mode at 11 cm⁻¹ is so soft that a small error in the forces would move it far.", "Polar modes are given at their transverse frequencies, with only the Raman area that is scattered within about 15 cm⁻¹ of those. Their longitudinal and oblique waves scatter at other frequencies, up to 777 cm⁻¹, and are left out of the lines, the total and the shares.", "The remaining notes are on the crystal's structure and ground state.", "The crystal's relaxation began in space group Pba2 with 40 atoms in the primitive cell, and ended within 0.03 Å of a smaller cell in that group."]}, "run_times": {"this_property": ["r²SCAN DFPT Γ-point phonons, permittivity and Born charges with their ground state (20 atoms, 32 k-points, further k-points of its own for the field's response): 66 s on 16 vCPUs (AMD EPYC).", "r²SCAN DFPT Γ-point phonons with their ground state (20 atoms, 150 k-points): 2.4 min on 16 vCPUs (AMD EPYC).", "r²SCAN DFPT Raman tensors and χ⁽²⁾ with their ground state (20 atoms, 24 k-points, 105-point k-mesh for the density and further k-points of its own for the field's response): 2.4 min on 16 vCPUs (Intel Xeon).", "Together these used 95 vCPU-minutes."]}}